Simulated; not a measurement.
{"formula": "K3Po2S", "space_group": "P-62m", "property": "electric field gradients and quadrupole couplings", "method": {"name": "r²SCAN+rVV10", "program": "dft", "known_error": "In our tests on 74 crystals, 83 quadrupole couplings of various elements lay typically 10% from the measured ones, and within 25% four times in five, though small ones can be far off."}, "notes": ["The gradients are for atoms at rest. Vzz is the tensor's principal value of largest size. A coupling is the size of eQVzz/h, for the isotope's tabulated quadrupole moment Q (Stone, IAEA, INDC(NDS)-0833, 2021). A site's number counts its element's sites in the structure's order.", "Spin–orbit coupling is left out, which can move the gradients at and beside Po. In our tests it moved some heavy elements' by next to nothing, and Bi's in Bi₂Se₃ by over half.", "We haven't compared a gradient at Po with measurement, so the known error doesn't cover it.", "The remaining notes are on the crystal's structure and ground state.", "Nearly all the compounds of Po from which the hull is built are copies of like elements' compounds, so a missing competing phase is likelier than usual."], "caution": "Some of these results are doubtful; see the notes after them.", "values": {"sites": {"K1": {"Vzz_1e21_V_per_m2": -0.44, "asymmetry": 0.29, "Vzz_axis": "along c", "isotope": "39K", "quadrupole_coupling_size_MHz": 0.64, "highest_NQR_line_MHz": 0.325}, "K2": {"Vzz_1e21_V_per_m2": -0.89, "asymmetry": 0.08, "Vzz_axis": "at right angles to c", "isotope": "39K", "quadrupole_coupling_size_MHz": 1.3, "highest_NQR_line_MHz": 0.648}, "Po": {"Vzz_1e21_V_per_m2": 163, "asymmetry": 0.0}, "S": {"Vzz_1e21_V_per_m2": 28.9, "asymmetry": 0.0, "isotope": "33S", "quadrupole_coupling_size_MHz": 48.5, "highest_NQR_line_MHz": 24.2}}}, "structure": {"cell": {"a": 9.232, "c": 6.418}, "sites": [["K", "3f", 0.2893, 0, 0], ["K", "3g", 0.6821, 0, 0.5], ["Po", "4h", "1/3", "2/3", 0.2468], ["S", "2e", 0, 0, 0.3326]], "relaxed_in": "r²SCAN+rVV10", "starting_structure": "a guess, made by putting other elements into another crystal's structure, with its cell estimated from like compounds, by learned potentials and a fit to DFT's volumes"}, "ground_state": {"method": "r²SCAN+rVV10", "program": "dft", "energy_above_hull_meV_per_atom": 49, "magnetic_order": "none"}, "notes_on_the_results": {"notes": ["At Po and S, a coarser mesh of k-points may change the gradient by up to a quarter, or by 0.04 × 10²¹ V/m² where it is small.", "The remaining notes are on the crystal's structure and ground state.", "Spin–orbit coupling takes the ground state's density of states at the Fermi level from 0.42 to 0.28 per eV per atom."]}, "run_times": {"this_property": ["r²SCAN+rVV10 single point with electric field gradients, 2 runs (12 atoms): 27 s (490 k-points) and 27 s (288 k-points) on 16 vCPUs (Intel Xeon)."]}}